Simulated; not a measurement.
{"material": "amorphous Ta₀.₉Be₀.₁O₂.₀₁N₀.₂₂ on monolayer WSe₂", "family": "amorphous insulators on monolayer channels", "design": {"channel": "WSe2", "host": "Ta", "guest": "Be", "share": 0.1, "nitrogen": 0.1}, "what": "one periodic stack of amorphous Ta₀.₉Be₀.₁O₂.₀₁N₀.₂₂ and monolayer WSe₂, with two interfaces", "formula": "Be4Ta35W12H8N9O82Se24", "method": "A stack is periodic, with one perfect trigonal prismatic sheet of 12 formula units between the two faces of a film of the insulator. The film was melted and quenched alone by the learned potential PET-MAD, with every mass set to 25 u, and four hydrogens on each face, which extra anions balance (two H₂O in an oxide). Restraints kept it within 21 Å, the anions apart, and each hydrogen on an anion near its face. That potential, with D3's dispersion, laid the sheet on the film and set the stack's height. Then r²SCAN+rVV10 relaxed its atoms for up to about eight steps at Γ, and r²SCAN at one other k-point lined up the sheet and the film's middle by the potentials at their atoms. The insulator's edges are medians over 6 cells of the glass alone, which PET-MAD quenched and r²SCAN relaxed. They are from PBE0 with 1/ε∞ of exact exchange, in one snapshot of PET-MAD's zero-point and 300 K vibrations. The sheet is cut from the 2H crystal, as r²SCAN+rVV10 relaxes that. Its edges are the free sheet's in HSE06, each moved as spin–orbit coupling moves r²SCAN's. The code is our DFT code, but for the crystal, the spin–orbit shifts and the glass's ε∞, which are VASP's.", "check_against_measurements": {"summary": "This method failed its check, against 20 barriers for holes by photoemission on MoS₂ and WS₂ of one or more layers. A change of insulator was 1.31 eV off (root mean square), where 0.5 was allowed and predicting no change gives 1.28. The values were 1.0 eV off, and the worst, one each of TiO₂ and ZnO, 2.5 eV. Three changes of channel on silica were 0.95 eV off, against 0.57. Six conduction edges by internal photoemission were from 0.4 eV too low to 1.4 eV too high. These figures are from before hydrogen was tethered to the anions in the melt. The channel's gap, which the barrier for electrons subtracts, is unchecked, as are the density, the permittivity and the bonds.", "properties": {}}, "caveats": ["The barriers rest on the dipoles of the film's faces, which the potential and the assumed amount of hydrogen set, and the standard errors leave that out. The potential feels no long-range field, and nothing keeps a film unpolarised. So a stack's barriers are for the film's middle, between faces whose own can differ by 2 eV. An insulator that is grown on a sheet may meet it quite differently, and its screening of the sheet's gap isn't included.", "A stack has a gap if r²SCAN gives it over 0.3 eV at its one k-point. The others are averaged in, and the mean is unsound if they are the majority.", "By our own rule, a cell is partly crystallised if its cations' strongest Bragg peak is over half a perfect crystal's. Glassy ones have 0.15 to 0.4 of it, and some lie between.", "The hybrid's gaps of these glasses can miss those of real films by about 2 eV either way. Silica's is 9.9 eV against a measured 8.9 (Afanas'ev and Stesmans, 2000).", "The quick quench leaves defects in some films, such as molecules of water, or silicon with under four anions."], "this_stack": {"electron_barrier_ev": 0.409, "hole_barrier_ev": 2.505, "r2scan_gap_at_one_k_point_ev": 2.022}, "mean_of_all_stacks": {"electron_barrier_ev": 0.131, "hole_barrier_ev": 2.779, "percent_with_a_gap": 100.0}, "partly_crystallised": false, "strongest_bragg_peak_of_the_cations": 0.276, "closest_pair_across_without_hydrogen": {"atoms": "Se–O", "angstrom": 3.26}, "hydrogens_on_no_anion": 0, "oxygens_with_two_or_more_hydrogens": 0, "quench_ps": 14.1, "structure_from_learned_potential": {"lattice_angstrom": [[11.424, 0.0, 0.0], [-5.712, 9.894, 0.0], [0.0, 0.0, 27.095]], "sites_fractional": [["W", 0.1676, 0.6719, 0.0586], ["Se", 0.8348, 0.3399, 0.9964], ["Se", 0.8347, 0.3389, 0.1193], ["W", 0.3347, 0.0072, 0.0583], ["Se", 0.002, 0.6735, 0.9978], ["Se", 0.0008, 0.6724, 0.1199], ["W", 0.1678, 0.1725, 0.0577], ["Se", 0.8356, 0.8391, 0.9963], ["Se", 0.8335, 0.8396, 0.1193], ["W", 0.3328, 0.5042, 0.0573], ["Se", 0.0016, 0.1727, 0.996], ["Se", 0.001, 0.1727, 0.1189], ["W", 0.5014, 0.8395, 0.0576], ["Se", 0.1675, 0.5068, 0.9962], ["Se", 0.1675, 0.5049, 0.1193], ["W", 0.5005, 0.3385, 0.0578], ["Se", 0.1675, 0.0054, 0.9966], ["Se", 0.1679, 0.0068, 0.1198], ["W", 0.6688, 0.6726, 0.0577], ["Se", 0.3341, 0.3383, 0.996], ["Se", 0.334, 0.3391, 0.1191], ["W", 0.8352, 0.0061, 0.0574], ["Se", 0.5015, 0.6717, 0.9965], ["Se", 0.5003, 0.6706, 0.1179], ["W", 0.6676, 0.1732, 0.0575], ["Se", 0.3327, 0.8393, 0.9976], ["Se", 0.3354, 0.8396, 0.1194], ["W", 0.8343, 0.5059, 0.0583], ["Se", 0.5005, 0.1721, 0.9962], ["Se", 0.5021, 0.1734, 0.1194], ["W", 0.0012, 0.84, 0.0585], ["Se", 0.6679, 0.5056, 0.9967], ["Se", 0.6672, 0.5057, 0.1193], ["W", 0.0016, 0.3395, 0.0575], ["Se", 0.668, 0.0061, 0.9962], ["Se", 0.6688, 0.007, 0.1183], ["O", 0.3149, 0.9582, 0.3903], ["Ta", 0.3216, 0.4019, 0.4909], ["Ta", 0.8337, 0.8949, 0.3276], ["O", 0.1766, 0.8499, 0.5183], ["O", 0.4883, 0.6426, 0.4032], ["Ta", 0.1966, 0.0172, 0.5476], ["Ta", 0.532, 0.3508, 0.3678], ["O", 0.5597, 0.3545, 0.5579], ["O", 0.483, 0.9446, 0.3129], ["Ta", 0.0496, 0.5501, 0.3966], ["O", 0.6886, 0.4715, 0.6655], ["Ta", 0.311, 0.797, 0.8487], ["O", 0.2547, 0.4283, 0.4334], ["O", 0.9437, 0.291, 0.5354], ["O", 0.534, 0.8126, 0.6375], ["O", 0.6791, 0.2169, 0.3427], ["O", 0.6112, 0.6908, 0.8268], ["Ta", 0.6465, 0.6891, 0.4426], ["Ta", 0.6753, 0.1429, 0.7633], ["Ta", 0.8126, 0.6178, 0.3609], ["Ta", 0.9856, 0.5823, 0.8496], ["O", 0.4036, 0.5419, 0.6167], ["O", 0.3242, 0.7295, 0.7071], ["O", 0.3258, 0.9652, 0.8474], ["N", 0.7978, 0.7865, 0.3935], ["O", 0.852, 0.6854, 0.7255], ["Ta", 0.0605, 0.216, 0.5596], ["O", 0.8451, 0.211, 0.7962], ["O", 0.0647, 0.9674, 0.6946], ["N", 0.3809, 0.3047, 0.6507], ["O", 0.153, 0.4763, 0.6719], ["O", 0.6609, 0.8564, 0.467], ["O", 0.6186, 0.4797, 0.7633], ["O", 0.3109, 0.7537, 0.25], ["N", 0.4707, 0.584, 0.5062], ["Ta", 0.7177, 0.1738, 0.6498], ["O", 0.7435, 0.3736, 0.4979], ["O", 0.7149, 0.2937, 0.7232], ["O", 0.6654, 0.8516, 0.3062], ["O", 0.4311, 0.3267, 0.4738], ["O", 0.9046, 0.9344, 0.777], ["O", 0.8733, 0.5066, 0.7909], ["O", 0.3666, 0.4822, 0.8141], ["Ta", 0.2117, 0.3378, 0.7802], ["Ta", 0.2383, 0.1244, 0.6773], ["N", 0.0162, 0.7089, 0.3869], ["N", 0.171, 0.1624, 0.5238], ["Ta", 0.4752, 0.6776, 0.5641], ["O", 0.8748, 0.4804, 0.3547], ["O", 0.9773, 0.75, 0.8223], ["O", 0.6856, 0.9701, 0.7855], ["Ta", 0.5387, 0.9269, 0.4774], ["O", 0.1313, 0.2461, 0.6252], ["Be", 0.941, 0.907, 0.4202], ["Ta", 0.4774, 0.7937, 0.2806], ["O", 0.9993, 0.8763, 0.5663], ["O", 0.4176, 0.6207, 0.306], ["Be", 0.9953, 0.3974, 0.6787], ["Ta", 0.8803, 0.0606, 0.8138], ["O", 0.5683, 0.9916, 0.4106], ["Ta", 0.785, 0.4974, 0.7292], ["O", 0.055, 0.9729, 0.3796], ["O", 0.9501, 0.9374, 0.4735], ["O", 0.2357, 0.042, 0.6158], ["Ta", 0.5413, 0.2476, 0.4946], ["N", 0.7832, 0.9676, 0.8703], ["Be", 0.6434, 0.909, 0.5906], ["O", 0.355, 0.7979, 0.4735], ["O", 0.2, 0.4005, 0.5391], ["O", 0.7152, 0.0568, 0.6061], ["Ta", 0.1917, 0.697, 0.516], ["O", 0.1099, 0.76, 0.7294], ["Ta", 0.8738, 0.4023, 0.5452], ["Ta", 0.5516, 0.336, 0.6258], ["O", 0.5342, 0.1351, 0.7986], ["O", 0.1759, 0.35, 0.3337], ["O", 0.3462, 0.095, 0.7217], ["O", 0.5342, 0.8713, 0.547], ["Ta", 0.1462, 0.6163, 0.7319], ["O", 0.071, 0.2038, 0.8196], ["N", 0.4599, 0.8127, 0.8915], ["O", 0.9632, 0.5061, 0.7015], ["Ta", 0.5143, 0.0749, 0.3628], ["O", 0.3355, 0.2459, 0.8054], ["O", 0.3778, 0.1052, 0.525], ["O", 0.8579, 0.7384, 0.3076], ["Ta", 0.5217, 0.5681, 0.772], ["O", 0.9873, 0.4205, 0.8599], ["O", 0.5844, 0.7257, 0.7305], ["O", 0.1344, 0.4408, 0.7639], ["O", 0.5451, 0.233, 0.4215], ["O", 0.3002, 0.6726, 0.5618], ["O", 0.8958, 0.2509, 0.6721], ["Be", 0.8103, 0.34, 0.3275], ["Ta", 0.3256, 0.5223, 0.3663], ["O", 0.0183, 0.5781, 0.5532], ["O", 0.6636, 0.5277, 0.4117], ["N", 0.6118, 0.0286, 0.7037], ["O", 0.1694, 0.6581, 0.8019], ["O", 0.3734, 0.4782, 0.7223], ["O", 0.8912, 0.0702, 0.3564], ["O", 0.1557, 0.9788, 0.7891], ["O", 0.0952, 0.5736, 0.4643], ["Ta", 0.341, 0.0943, 0.7935], ["Ta", 0.2801, 0.4111, 0.6593], ["Ta", 0.0042, 0.8497, 0.7491], ["O", 0.665, 0.4698, 0.3224], ["Ta", 0.5147, 0.8304, 0.7027], ["Ta", 0.147, 0.8832, 0.3627], ["O", 0.5879, 0.1025, 0.4985], ["O", 0.8523, 0.5513, 0.8977], ["O", 0.1773, 0.8916, 0.2924], ["O", 0.4049, 0.3981, 0.3648], ["Ta", 0.6064, 0.8472, 0.843], ["O", 0.5437, 0.1749, 0.6387], ["O", 0.1488, 0.7002, 0.8887], ["O", 0.7834, 0.3419, 0.6049], ["N", 0.21, 0.6037, 0.3652], ["O", 0.4357, 0.1827, 0.3345], ["O", 0.7519, 0.6899, 0.4975], ["O", 0.957, 0.9856, 0.2738], ["O", 0.9753, 0.3488, 0.3993], ["O", 0.9119, 0.31, 0.2992], ["O", 0.441, 0.8143, 0.7989], ["O", 0.5605, 0.8269, 0.2173], ["O", 0.1838, 0.2377, 0.7183], ["O", 0.8991, 0.0448, 0.5543], ["Ta", 0.8553, 0.8644, 0.5319], ["O", 0.6799, 0.7904, 0.574], ["Ta", 0.9932, 0.2595, 0.3457], ["H", 0.9959, 0.9401, 0.2564], ["H", 0.2557, 0.9729, 0.2805], ["H", 0.5037, 0.8183, 0.1896], ["H", 0.2427, 0.7745, 0.2606], ["H", 0.8187, 0.4771, 0.9207], ["H", 0.9446, 0.3443, 0.8369], ["H", 0.0212, 0.8272, 0.844], ["H", 0.4634, 0.814, 0.9289]]}, "structure_after_r2scan": {"lattice_angstrom": [[11.424, 0.0, 0.0], [-5.712, 9.894, 0.0], [0.0, 0.0, 27.095]], "sites_fractional": [["W", 0.1743, 0.6657, 0.0569], ["Se", 0.8413, 0.3336, 0.9944], ["Se", 0.8415, 0.3329, 0.1177], ["W", 0.3414, 0.0005, 0.0567], ["Se", 0.0089, 0.6669, 0.9953], ["Se", 0.0077, 0.6663, 0.1185], ["W", 0.1743, 0.1664, 0.0561], ["Se", 0.842, 0.8328, 0.9943], ["Se", 0.841, 0.8335, 0.118], ["W", 0.3406, 0.4993, 0.056], ["Se", 0.0081, 0.1665, 0.9941], ["Se", 0.0076, 0.1663, 0.1176], ["W", 0.5083, 0.8334, 0.0562], ["Se", 0.1745, 0.5004, 0.9943], ["Se", 0.1744, 0.4986, 0.1181], ["W", 0.5075, 0.3327, 0.0563], ["Se", 0.1745, 0.9993, 0.9947], ["Se", 0.1744, 0.0003, 0.1181], ["W", 0.6752, 0.6669, 0.0561], ["Se", 0.341, 0.3328, 0.9944], ["Se", 0.3408, 0.3329, 0.1178], ["W", 0.8417, 0.9997, 0.0558], ["Se", 0.508, 0.6663, 0.9946], ["Se", 0.5075, 0.6653, 0.1174], ["W", 0.6745, 0.1668, 0.056], ["Se", 0.3395, 0.8331, 0.9956], ["Se", 0.3418, 0.8335, 0.1182], ["W", 0.8415, 0.5, 0.0565], ["Se", 0.5073, 0.1661, 0.9945], ["Se", 0.5086, 0.1669, 0.1181], ["W", 0.0078, 0.833, 0.0566], ["Se", 0.6742, 0.4995, 0.9949], ["Se", 0.6744, 0.4999, 0.1179], ["W", 0.0081, 0.3331, 0.0559], ["Se", 0.6749, 0.0002, 0.9944], ["Se", 0.6759, 0.0012, 0.1174], ["O", 0.2992, 0.9411, 0.3942], ["Ta", 0.3149, 0.3925, 0.4933], ["Ta", 0.8285, 0.8906, 0.3379], ["O", 0.1716, 0.8363, 0.5314], ["O", 0.4769, 0.648, 0.411], ["Ta", 0.1701, 0.0104, 0.5312], ["Ta", 0.5019, 0.3483, 0.3836], ["O", 0.5258, 0.3377, 0.553], ["O", 0.4698, 0.9431, 0.3178], ["Ta", 0.026, 0.5383, 0.4097], ["O", 0.6929, 0.4753, 0.661], ["Ta", 0.3181, 0.806, 0.8411], ["O", 0.2435, 0.4268, 0.4396], ["O", 0.9371, 0.2913, 0.5344], ["O", 0.5472, 0.821, 0.6457], ["O", 0.6655, 0.203, 0.3428], ["O", 0.6158, 0.6872, 0.8281], ["Ta", 0.636, 0.6933, 0.4504], ["Ta", 0.6844, 0.1575, 0.7584], ["Ta", 0.7963, 0.6067, 0.3733], ["Ta", 0.9952, 0.5937, 0.8437], ["O", 0.4266, 0.5481, 0.6209], ["O", 0.3351, 0.7402, 0.7052], ["O", 0.3304, 0.9685, 0.8304], ["N", 0.7967, 0.792, 0.4054], ["O", 0.8595, 0.6955, 0.7191], ["Ta", 0.0642, 0.2315, 0.5586], ["O", 0.8503, 0.216, 0.7934], ["O", 0.0601, 0.9705, 0.6867], ["N", 0.3886, 0.3094, 0.6495], ["O", 0.1668, 0.4887, 0.6649], ["O", 0.65, 0.8613, 0.4744], ["O", 0.6342, 0.4857, 0.7604], ["O", 0.3206, 0.7604, 0.248], ["N", 0.4714, 0.5787, 0.5116], ["Ta", 0.7241, 0.1849, 0.6442], ["O", 0.7367, 0.381, 0.4962], ["O", 0.7369, 0.3049, 0.7156], ["O", 0.658, 0.848, 0.3181], ["O", 0.4295, 0.33, 0.4603], ["O", 0.9028, 0.938, 0.7689], ["O", 0.8911, 0.5196, 0.7831], ["O", 0.3674, 0.4876, 0.8124], ["Ta", 0.2174, 0.3471, 0.7755], ["Ta", 0.2207, 0.1257, 0.6622], ["N", 0.9912, 0.6947, 0.4041], ["N", 0.1794, 0.1931, 0.5181], ["Ta", 0.4747, 0.6752, 0.5686], ["O", 0.8622, 0.4729, 0.3634], ["O", 0.9893, 0.7635, 0.8146], ["O", 0.6872, 0.9731, 0.7792], ["Ta", 0.5202, 0.92, 0.4849], ["O", 0.1404, 0.2404, 0.6233], ["Be", 0.9541, 0.8928, 0.4302], ["Ta", 0.4795, 0.8027, 0.2848], ["O", 0.9831, 0.8641, 0.5779], ["O", 0.3994, 0.6311, 0.3142], ["Be", 0.01, 0.4232, 0.665], ["Ta", 0.8883, 0.0671, 0.8072], ["O", 0.5496, 0.9899, 0.4193], ["Ta", 0.7967, 0.5102, 0.7224], ["O", 0.0508, 0.9565, 0.384], ["O", 0.0026, 0.9278, 0.4849], ["O", 0.2264, 0.0589, 0.5997], ["Ta", 0.5349, 0.2403, 0.4942], ["N", 0.7915, 0.9719, 0.8634], ["Be", 0.6351, 0.9075, 0.598], ["O", 0.3394, 0.78, 0.4822], ["O", 0.2013, 0.4165, 0.5429], ["O", 0.7211, 0.059, 0.6046], ["Ta", 0.1804, 0.6816, 0.5288], ["O", 0.1201, 0.7735, 0.725], ["Ta", 0.8767, 0.4117, 0.5404], ["Ta", 0.5532, 0.3375, 0.622], ["O", 0.5374, 0.1524, 0.7881], ["O", 0.1645, 0.363, 0.3401], ["O", 0.3307, 0.0915, 0.7083], ["O", 0.5256, 0.8689, 0.5543], ["Ta", 0.155, 0.627, 0.7261], ["O", 0.0774, 0.2085, 0.8142], ["N", 0.4735, 0.8328, 0.884], ["O", 0.9753, 0.5244, 0.692], ["Ta", 0.5031, 0.0749, 0.3683], ["O", 0.3501, 0.2642, 0.7903], ["O", 0.3413, 0.09, 0.5036], ["O", 0.8424, 0.7232, 0.32], ["Ta", 0.5302, 0.5672, 0.7727], ["O", 0.9935, 0.4315, 0.8557], ["O", 0.5931, 0.7242, 0.7329], ["O", 0.1399, 0.4505, 0.7579], ["O", 0.557, 0.2277, 0.425], ["O", 0.2988, 0.6678, 0.5725], ["O", 0.9118, 0.2789, 0.6534], ["Be", 0.7955, 0.3346, 0.3337], ["Ta", 0.3136, 0.5325, 0.3732], ["O", 0.0165, 0.5722, 0.5698], ["O", 0.6462, 0.5322, 0.4227], ["N", 0.6281, 0.0427, 0.7003], ["O", 0.1766, 0.6649, 0.7961], ["O", 0.3806, 0.4835, 0.7221], ["O", 0.8951, 0.0699, 0.3634], ["O", 0.1557, 0.0003, 0.7831], ["O", 0.0533, 0.5473, 0.4807], ["Ta", 0.3432, 0.1056, 0.7779], ["Ta", 0.2891, 0.4157, 0.6603], ["Ta", 0.012, 0.8597, 0.7436], ["O", 0.645, 0.4499, 0.339], ["Ta", 0.5281, 0.8418, 0.7112], ["Ta", 0.131, 0.8543, 0.3687], ["O", 0.5717, 0.0988, 0.5095], ["O", 0.8596, 0.5704, 0.8884], ["O", 0.146, 0.8497, 0.2981], ["O", 0.3912, 0.4113, 0.3658], ["Ta", 0.6155, 0.8502, 0.8376], ["O", 0.544, 0.1774, 0.6371], ["O", 0.1591, 0.717, 0.8818], ["O", 0.761, 0.3397, 0.5947], ["N", 0.1908, 0.6086, 0.3795], ["O", 0.4162, 0.1807, 0.3493], ["O", 0.7562, 0.7019, 0.5023], ["O", 0.9384, 0.9622, 0.2801], ["O", 0.956, 0.338, 0.4093], ["O", 0.903, 0.31, 0.3072], ["O", 0.4489, 0.8115, 0.7913], ["O", 0.5748, 0.8338, 0.2244], ["O", 0.1842, 0.2494, 0.712], ["O", 0.913, 0.0523, 0.5479], ["Ta", 0.8525, 0.8626, 0.5416], ["O", 0.6812, 0.7948, 0.5792], ["Ta", 0.9837, 0.2605, 0.3539], ["H", 0.9834, 0.9192, 0.2648], ["H", 0.2319, 0.9092, 0.2831], ["H", 0.5254, 0.8258, 0.1945], ["H", 0.2275, 0.729, 0.2553], ["H", 0.8037, 0.5001, 0.9114], ["H", 0.9506, 0.3533, 0.8336], ["H", 0.0298, 0.8381, 0.8377], ["H", 0.4821, 0.8461, 0.9212]]}, "definitions": "The barrier for holes is the channel's valence edge less the insulator's, and that for electrons is the insulator's conduction edge less the channel's. By our own rule, the glass's valence edge passes over one filled level for every 20 anions, which in oxides usually puts it 0.2 to 0.7 eV under the highest, and with nitrogen can put it further. Its conduction edge passes over up to as many empty levels that are spread over fewer than ten atoms.", "run_times": ["r²SCAN and HSE06 on the channel in our DFT code, 2 runs (3 to 12 atoms): 24 to 45 s each on 16 vCPUs (AMD EPYC, Intel Xeon).", "melt, quench and vibrations of the glass with PET-MAD, 6 runs (97 atoms): 979 to 2,559 s each on 4 vCPUs (AMD EPYC, Intel Xeon).", "r²SCAN relaxation of the glass in our DFT code, 6 runs (97 atoms): 176 to 738 s each on 16 vCPUs (AMD EPYC, Intel Xeon).", "levels of the glass in our DFT code, once with HSE06 and twice with dielectric-dependent PBE0, 6 runs (97 atoms): 195 to 451 s each on 16 vCPUs (AMD EPYC).", "melt and quench of the film with PET-MAD, 16 runs (138 atoms): 1,253 to 2,501 s each on 4 vCPUs (AMD EPYC, Intel Xeon).", "relaxation of the sheet on the film with PET-MAD and D3, 16 runs (174 atoms): 424 to 708 s each on 4 vCPUs (AMD EPYC, Intel Xeon).", "r²SCAN+rVV10 relaxation of the stack in our DFT code, 16 runs (174 atoms): 92 to 639 s each on 16 vCPUs (AMD EPYC, Intel Xeon)."]}